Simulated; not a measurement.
{"series": "Quadrupole couplings: single H atoms in oxygen vacancies in amorphous InGaZnO₄", "what_changes": "the rate at which its melt was cooled, of whose effect the cells' later ageing undoes a part", "about": "These values are gathered from the members' own records, and the series may have further members that aren't given here. A pair of members is compared in the methods that have both. The methods disagree on it if two put it in opposite orders, each by more than any stated margin, and it's otherwise too close to tell if one is within that margin. Signs are counted likewise. A percentage is null where the mean size is within the margin. Agreement between methods doesn't show that they're right.", "quantities": [{"quantity": "the mean over a film of the size of ²H's C_Q at an H on metal at charge +1, in MHz", "methods_and_checks": ["Plane-wave PAW DFT in VASP 6.6.1, with the potentials In_d, Ga_d_GW, Zn, O and H, at 450 eV, in a periodic amorphous cell of about 72 metal atoms, made self-consistent at the one k-point (¼, ¼, ¼). Each run begins with a rough one in PBEsol, which in a charged cell gives a BRMIX warning, as it starts from neutral atoms. Every run is a single point at a structure that r²SCAN relaxed in our DFT code, in a cell that a learned potential had quenched. A defect's structure is a minimum from a search about one site. It needn't be the lowest there, nor its charge the stable one. The cell has one defect for about 100 O, and a uniform background cancels any charge. Its O are matched to the perfect film's by the least movement, which also names any vacant site, and a distance from the defect is from the nearest of that site and its H. r²SCAN and LAK are meta-GGAs, and HSE06 is a screened hybrid. A quadrupole coupling, as NMR sees it, is C_Q = eQV_zz/h, where V_zz is the largest principal value in size of the electric field gradient at the nucleus, with the atoms at rest and no spin. η is that tensor's asymmetry, from 0 to 1, and near 1 the sign of C_Q means little. Q is 2.85783 for ²H, −25.58 for ¹⁷O, 772 for ¹¹⁵In, 107 for ⁷¹Ga and 122 for ⁶⁷Zn, in mb (Pyykkö, Mol. Phys. 116, 1328, 2018), the last good to 8%. The cores are frozen, so their polarisation is left out. The atoms described are any H, any hydroxyl's O, the nearest metal to any H on metal and, where electrons are trapped, the nearby metal or pair of metals whose spheres gain most s electrons in r²SCAN. Beside an H, those must also match the metals that hold the electrons in our DFT code. If that leaves no O or no metal, the most changed one is added, which is that within 4 Å whose 1s level the defect moves most, up or down. In, Ga and Zn count as bonded to O within 2.65, 2.35 and 2.5 Å, and to H within 2.45, 2.2 and 2.25, and H to O within 1.3. Against PySCF's r²SCAN with all electrons in 11 small molecules, the gradients at In, Ga and Zn were on average 10 to 12% too small with the usual potentials, and 2 to 4% with semicore ones, which free the next s and p shells. With either they were about 4% too small at O, and 3% too large at H. In four cells of amorphous InGaZnO₄, semicore potentials raised In's by 10%, Ga's by 9% and Zn's by 4%. No value here is corrected for that. In five defects' cells with the usual potentials, a cutoff of 600 eV or four k-points moved an element's in r²SCAN by under 1% on average. No larger cell was tried, and no second code has repeated a film. Against seven measured couplings of Zn, Ga and O in crystalline oxides and hydroxides, r²SCAN's median miss was 20%, which misses our bar of 15%, LAK's 20% and HSE06's 18%. r²SCAN's were 20 to 26% too small at three Ga, 43% at the one Zn, and up to 17% too large at three O. With semicore potentials, which we tried afterwards, its median miss was 18%. We found none at In or H, or in a film. Sites with no such form, which can be most of them, give no value. Two sites that lead to one form count once, and a quantity is over those that have it in all its methods. The methods share their atoms, so they can agree on a difference that is only the sample's scatter."], "members": [{"member": "cooled at 3 K/ps", "note": "Over 24 values, with a standard error of about 0.004. In 7, the form leaves a lasting rearrangement of the film.", "r²SCAN": 0.057, "LAK": 0.059, "HSE06": 0.059}, {"member": "cooled at 10 K/ps", "note": "Over 48 values, with a standard error of about 0.002. In 10, the form leaves a lasting rearrangement of the film. In 4, the form lies over another that a wider search found at its site. In 2, the form relaxes to another structure in HSE06.", "r²SCAN": 0.056, "LAK": 0.058, "HSE06": 0.058}, {"member": "cooled at 270 K/ps", "note": "Over 24 values, with a standard error of about 0.003. In 7, the form leaves a lasting rearrangement of the film.", "r²SCAN": 0.061, "LAK": 0.064, "HSE06": 0.063}], "agreement": {"margin": 0.005, "all methods": {"on_each_member's_sign": {"agree": 3, "disagree": 0}, "on_each_pair's_order": {"agree": 0, "disagree": 0, "too_close_to_tell": 3}}, "LAK against r²SCAN": {"on_each_member's_sign": {"agree": 3, "disagree": 0}, "on_each_pair's_order": {"agree": 0, "disagree": 0, "too_close_to_tell": 3}, "mean_difference": 0.00233, "mean_absolute_difference_as_percent_of_the_mean_size": 4.0, "mean_absolute_difference_in_changes_between_members_as_percent_of_their_mean_size": null}, "HSE06 against r²SCAN": {"on_each_member's_sign": {"agree": 3, "disagree": 0}, "on_each_pair's_order": {"agree": 0, "disagree": 0, "too_close_to_tell": 3}, "mean_difference": 0.002, "mean_absolute_difference_as_percent_of_the_mean_size": 3.4, "mean_absolute_difference_in_changes_between_members_as_percent_of_their_mean_size": null}}}, {"quantity": "the mean over a film of the size of ²H's C_Q at an H on metal at charge −1 (with two electrons trapped on metals), in MHz", "methods_and_checks": ["Plane-wave PAW DFT in VASP 6.6.1, with the potentials In_d, Ga_d_GW, Zn, O and H, at 450 eV, in a periodic amorphous cell of about 72 metal atoms, made self-consistent at the one k-point (¼, ¼, ¼). Each run begins with a rough one in PBEsol, which in a charged cell gives a BRMIX warning, as it starts from neutral atoms. Every run is a single point at a structure that r²SCAN relaxed in our DFT code, in a cell that a learned potential had quenched. A defect's structure is a minimum from a search about one site. It needn't be the lowest there, nor its charge the stable one. The cell has one defect for about 100 O, and a uniform background cancels any charge. Its O are matched to the perfect film's by the least movement, which also names any vacant site, and a distance from the defect is from the nearest of that site and its H. r²SCAN and LAK are meta-GGAs, and HSE06 is a screened hybrid. A quadrupole coupling, as NMR sees it, is C_Q = eQV_zz/h, where V_zz is the largest principal value in size of the electric field gradient at the nucleus, with the atoms at rest and no spin. η is that tensor's asymmetry, from 0 to 1, and near 1 the sign of C_Q means little. Q is 2.85783 for ²H, −25.58 for ¹⁷O, 772 for ¹¹⁵In, 107 for ⁷¹Ga and 122 for ⁶⁷Zn, in mb (Pyykkö, Mol. Phys. 116, 1328, 2018), the last good to 8%. The cores are frozen, so their polarisation is left out. The atoms described are any H, any hydroxyl's O, the nearest metal to any H on metal and, where electrons are trapped, the nearby metal or pair of metals whose spheres gain most s electrons in r²SCAN. Beside an H, those must also match the metals that hold the electrons in our DFT code. If that leaves no O or no metal, the most changed one is added, which is that within 4 Å whose 1s level the defect moves most, up or down. In, Ga and Zn count as bonded to O within 2.65, 2.35 and 2.5 Å, and to H within 2.45, 2.2 and 2.25, and H to O within 1.3. Against PySCF's r²SCAN with all electrons in 11 small molecules, the gradients at In, Ga and Zn were on average 10 to 12% too small with the usual potentials, and 2 to 4% with semicore ones, which free the next s and p shells. With either they were about 4% too small at O, and 3% too large at H. In four cells of amorphous InGaZnO₄, semicore potentials raised In's by 10%, Ga's by 9% and Zn's by 4%. No value here is corrected for that. In five defects' cells with the usual potentials, a cutoff of 600 eV or four k-points moved an element's in r²SCAN by under 1% on average. No larger cell was tried, and no second code has repeated a film. Against seven measured couplings of Zn, Ga and O in crystalline oxides and hydroxides, r²SCAN's median miss was 20%, which misses our bar of 15%, LAK's 20% and HSE06's 18%. r²SCAN's were 20 to 26% too small at three Ga, 43% at the one Zn, and up to 17% too large at three O. With semicore potentials, which we tried afterwards, its median miss was 18%. We found none at In or H, or in a film. Sites with no such form, which can be most of them, give no value. Two sites that lead to one form count once, and a quantity is over those that have it in all its methods. The methods share their atoms, so they can agree on a difference that is only the sample's scatter."], "members": [{"member": "cooled at 3 K/ps", "note": "Over 29 values, with a standard error of about 0.003. In 13, the form is shallow in r²SCAN, and may ionise in a larger cell. In 16, the form lies over another that a wider search found at its site. In 29, the form is of a sort that in HSE06 is almost never as stable as charge +1, except in Ga-rich films with no In. In 3, the form leaves a lasting rearrangement of the film.", "r²SCAN": 0.062, "LAK": 0.064, "HSE06": 0.063}, {"member": "cooled at 10 K/ps", "note": "Over 66 values, with a standard error of about 0.002. In 13, the form leaves a lasting rearrangement of the film. In 44, the form lies over another that a wider search found at its site. In 66, the form is of a sort that in HSE06 is almost never as stable as charge +1, except in Ga-rich films with no In. In 36, the form is shallow in r²SCAN, and may ionise in a larger cell. In 2, the form relaxes to another structure in HSE06.", "r²SCAN": 0.066, "LAK": 0.068, "HSE06": 0.067}, {"member": "cooled at 270 K/ps", "note": "Over 26 values, with a standard error of about 0.004. In 13, the form leaves a lasting rearrangement of the film. In 26, the form is of a sort that in HSE06 is almost never as stable as charge +1, except in Ga-rich films with no In. In 16, the form is shallow in r²SCAN, and may ionise in a larger cell. In 10, the form lies over another that a wider search found at its site. In 1, the form relaxes to another structure in HSE06.", "r²SCAN": 0.067, "LAK": 0.069, "HSE06": 0.069}], "agreement": {"margin": 0.005, "all methods": {"on_each_member's_sign": {"agree": 3, "disagree": 0}, "on_each_pair's_order": {"agree": 0, "disagree": 0, "too_close_to_tell": 3}}, "LAK against r²SCAN": {"on_each_member's_sign": {"agree": 3, "disagree": 0}, "on_each_pair's_order": {"agree": 0, "disagree": 0, "too_close_to_tell": 3}, "mean_difference": 0.002, "mean_absolute_difference_as_percent_of_the_mean_size": 3.1, "mean_absolute_difference_in_changes_between_members_as_percent_of_their_mean_size": null}, "HSE06 against r²SCAN": {"on_each_member's_sign": {"agree": 3, "disagree": 0}, "on_each_pair's_order": {"agree": 0, "disagree": 0, "too_close_to_tell": 3}, "mean_difference": 0.00133, "mean_absolute_difference_as_percent_of_the_mean_size": 2.1, "mean_absolute_difference_in_changes_between_members_as_percent_of_their_mean_size": null}}}, {"quantity": "the mean over a film of the size of ¹¹⁵In's C_Q at a metal with a share of the trapped electrons at charge −1 (with two electrons trapped on metals), in MHz", "methods_and_checks": ["Plane-wave PAW DFT in VASP 6.6.1, with the potentials In_d, Ga_d_GW, Zn, O and H, at 450 eV, in a periodic amorphous cell of about 72 metal atoms, made self-consistent at the one k-point (¼, ¼, ¼). Each run begins with a rough one in PBEsol, which in a charged cell gives a BRMIX warning, as it starts from neutral atoms. Every run is a single point at a structure that r²SCAN relaxed in our DFT code, in a cell that a learned potential had quenched. A defect's structure is a minimum from a search about one site. It needn't be the lowest there, nor its charge the stable one. The cell has one defect for about 100 O, and a uniform background cancels any charge. Its O are matched to the perfect film's by the least movement, which also names any vacant site, and a distance from the defect is from the nearest of that site and its H. r²SCAN and LAK are meta-GGAs, and HSE06 is a screened hybrid. A quadrupole coupling, as NMR sees it, is C_Q = eQV_zz/h, where V_zz is the largest principal value in size of the electric field gradient at the nucleus, with the atoms at rest and no spin. η is that tensor's asymmetry, from 0 to 1, and near 1 the sign of C_Q means little. Q is 2.85783 for ²H, −25.58 for ¹⁷O, 772 for ¹¹⁵In, 107 for ⁷¹Ga and 122 for ⁶⁷Zn, in mb (Pyykkö, Mol. Phys. 116, 1328, 2018), the last good to 8%. The cores are frozen, so their polarisation is left out. The atoms described are any H, any hydroxyl's O, the nearest metal to any H on metal and, where electrons are trapped, the nearby metal or pair of metals whose spheres gain most s electrons in r²SCAN. Beside an H, those must also match the metals that hold the electrons in our DFT code. If that leaves no O or no metal, the most changed one is added, which is that within 4 Å whose 1s level the defect moves most, up or down. In, Ga and Zn count as bonded to O within 2.65, 2.35 and 2.5 Å, and to H within 2.45, 2.2 and 2.25, and H to O within 1.3. Against PySCF's r²SCAN with all electrons in 11 small molecules, the gradients at In, Ga and Zn were on average 10 to 12% too small with the usual potentials, and 2 to 4% with semicore ones, which free the next s and p shells. With either they were about 4% too small at O, and 3% too large at H. In four cells of amorphous InGaZnO₄, semicore potentials raised In's by 10%, Ga's by 9% and Zn's by 4%. No value here is corrected for that. In five defects' cells with the usual potentials, a cutoff of 600 eV or four k-points moved an element's in r²SCAN by under 1% on average. No larger cell was tried, and no second code has repeated a film. Against seven measured couplings of Zn, Ga and O in crystalline oxides and hydroxides, r²SCAN's median miss was 20%, which misses our bar of 15%, LAK's 20% and HSE06's 18%. r²SCAN's were 20 to 26% too small at three Ga, 43% at the one Zn, and up to 17% too large at three O. With semicore potentials, which we tried afterwards, its median miss was 18%. We found none at In or H, or in a film. Sites with no such form, which can be most of them, give no value. Two sites that lead to one form count once, and a quantity is over those that have it in all its methods. The methods share their atoms, so they can agree on a difference that is only the sample's scatter."], "members": [{"member": "cooled at 3 K/ps", "note": "Over 23 values, with a standard error of about 20. In 8, the form is shallow in r²SCAN, and may ionise in a larger cell. In 11, the form lies over another that a wider search found at its site. In 23, the form is of a sort that in HSE06 is almost never as stable as charge +1, except in Ga-rich films with no In. In 3, the form leaves a lasting rearrangement of the film.", "r²SCAN": 251.0, "LAK": 259.0, "HSE06": 267.0}, {"member": "cooled at 10 K/ps", "note": "Over 50 values, with a standard error of about 15. In 31, the form is shallow in r²SCAN, and may ionise in a larger cell. In 50, the form is of a sort that in HSE06 is almost never as stable as charge +1, except in Ga-rich films with no In. In 30, the form lies over another that a wider search found at its site. In 9, the form leaves a lasting rearrangement of the film. In 3, the form relaxes to another structure in HSE06.", "r²SCAN": 275.0, "LAK": 284.0, "HSE06": 293.0}, {"member": "cooled at 270 K/ps", "note": "Over 28 values, with a standard error of about 21. In 15, the form leaves a lasting rearrangement of the film. In 28, the form is of a sort that in HSE06 is almost never as stable as charge +1, except in Ga-rich films with no In. In 16, the form is shallow in r²SCAN, and may ionise in a larger cell. In 9, the form lies over another that a wider search found at its site. In 2, the form relaxes to another structure in HSE06.", "r²SCAN": 309.0, "LAK": 316.0, "HSE06": 328.0}], "agreement": {"margin": 30.0, "all methods": {"on_each_member's_sign": {"agree": 3, "disagree": 0}, "on_each_pair's_order": {"agree": 2, "disagree": 0, "too_close_to_tell": 1}}, "LAK against r²SCAN": {"on_each_member's_sign": {"agree": 3, "disagree": 0}, "on_each_pair's_order": {"agree": 2, "disagree": 0, "too_close_to_tell": 1}, "mean_difference": 8.0, "mean_absolute_difference_as_percent_of_the_mean_size": 2.9, "mean_absolute_difference_in_changes_between_members_as_percent_of_their_mean_size": 3.4}, "HSE06 against r²SCAN": {"on_each_member's_sign": {"agree": 3, "disagree": 0}, "on_each_pair's_order": {"agree": 2, "disagree": 0, "too_close_to_tell": 1}, "mean_difference": 17.7, "mean_absolute_difference_as_percent_of_the_mean_size": 6.3, "mean_absolute_difference_in_changes_between_members_as_percent_of_their_mean_size": 5.2}}}, {"quantity": "the mean over a film of the size of ¹¹⁵In's C_Q at the nearest metal to an H on metal at charge +1, in MHz", "methods_and_checks": ["Plane-wave PAW DFT in VASP 6.6.1, with the potentials In_d, Ga_d_GW, Zn, O and H, at 450 eV, in a periodic amorphous cell of about 72 metal atoms, made self-consistent at the one k-point (¼, ¼, ¼). Each run begins with a rough one in PBEsol, which in a charged cell gives a BRMIX warning, as it starts from neutral atoms. Every run is a single point at a structure that r²SCAN relaxed in our DFT code, in a cell that a learned potential had quenched. A defect's structure is a minimum from a search about one site. It needn't be the lowest there, nor its charge the stable one. The cell has one defect for about 100 O, and a uniform background cancels any charge. Its O are matched to the perfect film's by the least movement, which also names any vacant site, and a distance from the defect is from the nearest of that site and its H. r²SCAN and LAK are meta-GGAs, and HSE06 is a screened hybrid. A quadrupole coupling, as NMR sees it, is C_Q = eQV_zz/h, where V_zz is the largest principal value in size of the electric field gradient at the nucleus, with the atoms at rest and no spin. η is that tensor's asymmetry, from 0 to 1, and near 1 the sign of C_Q means little. Q is 2.85783 for ²H, −25.58 for ¹⁷O, 772 for ¹¹⁵In, 107 for ⁷¹Ga and 122 for ⁶⁷Zn, in mb (Pyykkö, Mol. Phys. 116, 1328, 2018), the last good to 8%. The cores are frozen, so their polarisation is left out. The atoms described are any H, any hydroxyl's O, the nearest metal to any H on metal and, where electrons are trapped, the nearby metal or pair of metals whose spheres gain most s electrons in r²SCAN. Beside an H, those must also match the metals that hold the electrons in our DFT code. If that leaves no O or no metal, the most changed one is added, which is that within 4 Å whose 1s level the defect moves most, up or down. In, Ga and Zn count as bonded to O within 2.65, 2.35 and 2.5 Å, and to H within 2.45, 2.2 and 2.25, and H to O within 1.3. Against PySCF's r²SCAN with all electrons in 11 small molecules, the gradients at In, Ga and Zn were on average 10 to 12% too small with the usual potentials, and 2 to 4% with semicore ones, which free the next s and p shells. With either they were about 4% too small at O, and 3% too large at H. In four cells of amorphous InGaZnO₄, semicore potentials raised In's by 10%, Ga's by 9% and Zn's by 4%. No value here is corrected for that. In five defects' cells with the usual potentials, a cutoff of 600 eV or four k-points moved an element's in r²SCAN by under 1% on average. No larger cell was tried, and no second code has repeated a film. Against seven measured couplings of Zn, Ga and O in crystalline oxides and hydroxides, r²SCAN's median miss was 20%, which misses our bar of 15%, LAK's 20% and HSE06's 18%. r²SCAN's were 20 to 26% too small at three Ga, 43% at the one Zn, and up to 17% too large at three O. With semicore potentials, which we tried afterwards, its median miss was 18%. We found none at In or H, or in a film. Sites with no such form, which can be most of them, give no value. Two sites that lead to one form count once, and a quantity is over those that have it in all its methods. The methods share their atoms, so they can agree on a difference that is only the sample's scatter."], "members": [{"member": "cooled at 3 K/ps", "note": "Over 5 values, with a standard error of about 32. In 1, the form leaves a lasting rearrangement of the film.", "r²SCAN": 225.0, "LAK": 223.0, "HSE06": 236.0}, {"member": "cooled at 10 K/ps", "note": "Over 9 values, with a standard error of about 32. In 2, the form leaves a lasting rearrangement of the film. In 1, the form relaxes to another structure in HSE06.", "r²SCAN": 257.0, "LAK": 254.0, "HSE06": 268.0}], "agreement": {"margin": 46.0, "all methods": {"on_each_member's_sign": {"agree": 2, "disagree": 0}, "on_each_pair's_order": {"agree": 0, "disagree": 0, "too_close_to_tell": 1}}, "LAK against r²SCAN": {"on_each_member's_sign": {"agree": 2, "disagree": 0}, "on_each_pair's_order": {"agree": 0, "disagree": 0, "too_close_to_tell": 1}, "mean_difference": -2.5, "mean_absolute_difference_as_percent_of_the_mean_size": 1.0, "mean_absolute_difference_in_changes_between_members_as_percent_of_their_mean_size": null}, "HSE06 against r²SCAN": {"on_each_member's_sign": {"agree": 2, "disagree": 0}, "on_each_pair's_order": {"agree": 0, "disagree": 0, "too_close_to_tell": 1}, "mean_difference": 11.0, "mean_absolute_difference_as_percent_of_the_mean_size": 4.6, "mean_absolute_difference_in_changes_between_members_as_percent_of_their_mean_size": null}}}, {"quantity": "the mean over a film of the size of ¹¹⁵In's C_Q at the nearest metal to an H on metal at charge −1 (with two electrons trapped on metals), in MHz", "methods_and_checks": ["Plane-wave PAW DFT in VASP 6.6.1, with the potentials In_d, Ga_d_GW, Zn, O and H, at 450 eV, in a periodic amorphous cell of about 72 metal atoms, made self-consistent at the one k-point (¼, ¼, ¼). Each run begins with a rough one in PBEsol, which in a charged cell gives a BRMIX warning, as it starts from neutral atoms. Every run is a single point at a structure that r²SCAN relaxed in our DFT code, in a cell that a learned potential had quenched. A defect's structure is a minimum from a search about one site. It needn't be the lowest there, nor its charge the stable one. The cell has one defect for about 100 O, and a uniform background cancels any charge. Its O are matched to the perfect film's by the least movement, which also names any vacant site, and a distance from the defect is from the nearest of that site and its H. r²SCAN and LAK are meta-GGAs, and HSE06 is a screened hybrid. A quadrupole coupling, as NMR sees it, is C_Q = eQV_zz/h, where V_zz is the largest principal value in size of the electric field gradient at the nucleus, with the atoms at rest and no spin. η is that tensor's asymmetry, from 0 to 1, and near 1 the sign of C_Q means little. Q is 2.85783 for ²H, −25.58 for ¹⁷O, 772 for ¹¹⁵In, 107 for ⁷¹Ga and 122 for ⁶⁷Zn, in mb (Pyykkö, Mol. Phys. 116, 1328, 2018), the last good to 8%. The cores are frozen, so their polarisation is left out. The atoms described are any H, any hydroxyl's O, the nearest metal to any H on metal and, where electrons are trapped, the nearby metal or pair of metals whose spheres gain most s electrons in r²SCAN. Beside an H, those must also match the metals that hold the electrons in our DFT code. If that leaves no O or no metal, the most changed one is added, which is that within 4 Å whose 1s level the defect moves most, up or down. In, Ga and Zn count as bonded to O within 2.65, 2.35 and 2.5 Å, and to H within 2.45, 2.2 and 2.25, and H to O within 1.3. Against PySCF's r²SCAN with all electrons in 11 small molecules, the gradients at In, Ga and Zn were on average 10 to 12% too small with the usual potentials, and 2 to 4% with semicore ones, which free the next s and p shells. With either they were about 4% too small at O, and 3% too large at H. In four cells of amorphous InGaZnO₄, semicore potentials raised In's by 10%, Ga's by 9% and Zn's by 4%. No value here is corrected for that. In five defects' cells with the usual potentials, a cutoff of 600 eV or four k-points moved an element's in r²SCAN by under 1% on average. No larger cell was tried, and no second code has repeated a film. Against seven measured couplings of Zn, Ga and O in crystalline oxides and hydroxides, r²SCAN's median miss was 20%, which misses our bar of 15%, LAK's 20% and HSE06's 18%. r²SCAN's were 20 to 26% too small at three Ga, 43% at the one Zn, and up to 17% too large at three O. With semicore potentials, which we tried afterwards, its median miss was 18%. We found none at In or H, or in a film. Sites with no such form, which can be most of them, give no value. Two sites that lead to one form count once, and a quantity is over those that have it in all its methods. The methods share their atoms, so they can agree on a difference that is only the sample's scatter."], "members": [{"member": "cooled at 3 K/ps", "note": "Over 6 values, with a standard error of about 28. In 3, the form is shallow in r²SCAN, and may ionise in a larger cell. In 4, the form lies over another that a wider search found at its site. In 6, the form is of a sort that in HSE06 is almost never as stable as charge +1, except in Ga-rich films with no In.", "r²SCAN": 281.0, "LAK": 280.0, "HSE06": 293.0}, {"member": "cooled at 10 K/ps", "note": "Over 16 values, with a standard error of about 23. In 9, the form is shallow in r²SCAN, and may ionise in a larger cell. In 13, the form lies over another that a wider search found at its site. In 16, the form is of a sort that in HSE06 is almost never as stable as charge +1, except in Ga-rich films with no In. In 2, the form leaves a lasting rearrangement of the film.", "r²SCAN": 295.0, "LAK": 292.0, "HSE06": 308.0}], "agreement": {"margin": 40.0, "all methods": {"on_each_member's_sign": {"agree": 2, "disagree": 0}, "on_each_pair's_order": {"agree": 0, "disagree": 0, "too_close_to_tell": 1}}, "LAK against r²SCAN": {"on_each_member's_sign": {"agree": 2, "disagree": 0}, "on_each_pair's_order": {"agree": 0, "disagree": 0, "too_close_to_tell": 1}, "mean_difference": -2.0, "mean_absolute_difference_as_percent_of_the_mean_size": 0.7, "mean_absolute_difference_in_changes_between_members_as_percent_of_their_mean_size": null}, "HSE06 against r²SCAN": {"on_each_member's_sign": {"agree": 2, "disagree": 0}, "on_each_pair's_order": {"agree": 0, "disagree": 0, "too_close_to_tell": 1}, "mean_difference": 12.5, "mean_absolute_difference_as_percent_of_the_mean_size": 4.3, "mean_absolute_difference_in_changes_between_members_as_percent_of_their_mean_size": null}}}, {"quantity": "the mean over a film of the size of ¹⁷O's C_Q at the most changed O within 4 Å at charge +1, in MHz", "methods_and_checks": ["Plane-wave PAW DFT in VASP 6.6.1, with the potentials In_d, Ga_d_GW, Zn, O and H, at 450 eV, in a periodic amorphous cell of about 72 metal atoms, made self-consistent at the one k-point (¼, ¼, ¼). Each run begins with a rough one in PBEsol, which in a charged cell gives a BRMIX warning, as it starts from neutral atoms. Every run is a single point at a structure that r²SCAN relaxed in our DFT code, in a cell that a learned potential had quenched. A defect's structure is a minimum from a search about one site. It needn't be the lowest there, nor its charge the stable one. The cell has one defect for about 100 O, and a uniform background cancels any charge. Its O are matched to the perfect film's by the least movement, which also names any vacant site, and a distance from the defect is from the nearest of that site and its H. r²SCAN and LAK are meta-GGAs, and HSE06 is a screened hybrid. A quadrupole coupling, as NMR sees it, is C_Q = eQV_zz/h, where V_zz is the largest principal value in size of the electric field gradient at the nucleus, with the atoms at rest and no spin. η is that tensor's asymmetry, from 0 to 1, and near 1 the sign of C_Q means little. Q is 2.85783 for ²H, −25.58 for ¹⁷O, 772 for ¹¹⁵In, 107 for ⁷¹Ga and 122 for ⁶⁷Zn, in mb (Pyykkö, Mol. Phys. 116, 1328, 2018), the last good to 8%. The cores are frozen, so their polarisation is left out. The atoms described are any H, any hydroxyl's O, the nearest metal to any H on metal and, where electrons are trapped, the nearby metal or pair of metals whose spheres gain most s electrons in r²SCAN. Beside an H, those must also match the metals that hold the electrons in our DFT code. If that leaves no O or no metal, the most changed one is added, which is that within 4 Å whose 1s level the defect moves most, up or down. In, Ga and Zn count as bonded to O within 2.65, 2.35 and 2.5 Å, and to H within 2.45, 2.2 and 2.25, and H to O within 1.3. Against PySCF's r²SCAN with all electrons in 11 small molecules, the gradients at In, Ga and Zn were on average 10 to 12% too small with the usual potentials, and 2 to 4% with semicore ones, which free the next s and p shells. With either they were about 4% too small at O, and 3% too large at H. In four cells of amorphous InGaZnO₄, semicore potentials raised In's by 10%, Ga's by 9% and Zn's by 4%. No value here is corrected for that. In five defects' cells with the usual potentials, a cutoff of 600 eV or four k-points moved an element's in r²SCAN by under 1% on average. No larger cell was tried, and no second code has repeated a film. Against seven measured couplings of Zn, Ga and O in crystalline oxides and hydroxides, r²SCAN's median miss was 20%, which misses our bar of 15%, LAK's 20% and HSE06's 18%. r²SCAN's were 20 to 26% too small at three Ga, 43% at the one Zn, and up to 17% too large at three O. With semicore potentials, which we tried afterwards, its median miss was 18%. We found none at In or H, or in a film. Sites with no such form, which can be most of them, give no value. Two sites that lead to one form count once, and a quantity is over those that have it in all its methods. The methods share their atoms, so they can agree on a difference that is only the sample's scatter."], "members": [{"member": "cooled at 3 K/ps", "note": "Over 24 values, with a standard error of about 0.24. In 7, the form leaves a lasting rearrangement of the film.", "r²SCAN": 3.72, "LAK": 3.47, "HSE06": 3.88}, {"member": "cooled at 10 K/ps", "note": "Over 48 values, with a standard error of about 0.22. In 10, the form leaves a lasting rearrangement of the film. In 4, the form lies over another that a wider search found at its site. In 2, the form relaxes to another structure in HSE06.", "r²SCAN": 3.58, "LAK": 3.36, "HSE06": 3.72}, {"member": "cooled at 270 K/ps", "note": "Over 24 values, with a standard error of about 0.33. In 7, the form leaves a lasting rearrangement of the film.", "r²SCAN": 3.95, "LAK": 3.69, "HSE06": 4.12}], "agreement": {"margin": 0.47, "all methods": {"on_each_member's_sign": {"agree": 3, "disagree": 0}, "on_each_pair's_order": {"agree": 0, "disagree": 0, "too_close_to_tell": 3}}, "LAK against r²SCAN": {"on_each_member's_sign": {"agree": 3, "disagree": 0}, "on_each_pair's_order": {"agree": 0, "disagree": 0, "too_close_to_tell": 3}, "mean_difference": -0.243, "mean_absolute_difference_as_percent_of_the_mean_size": 6.5, "mean_absolute_difference_in_changes_between_members_as_percent_of_their_mean_size": null}, "HSE06 against r²SCAN": {"on_each_member's_sign": {"agree": 3, "disagree": 0}, "on_each_pair's_order": {"agree": 0, "disagree": 0, "too_close_to_tell": 3}, "mean_difference": 0.157, "mean_absolute_difference_as_percent_of_the_mean_size": 4.2, "mean_absolute_difference_in_changes_between_members_as_percent_of_their_mean_size": null}}}, {"quantity": "the mean over a film of the size of ¹⁷O's C_Q at the most changed O within 4 Å at charge −1 (with two electrons trapped on metals), in MHz", "methods_and_checks": ["Plane-wave PAW DFT in VASP 6.6.1, with the potentials In_d, Ga_d_GW, Zn, O and H, at 450 eV, in a periodic amorphous cell of about 72 metal atoms, made self-consistent at the one k-point (¼, ¼, ¼). Each run begins with a rough one in PBEsol, which in a charged cell gives a BRMIX warning, as it starts from neutral atoms. Every run is a single point at a structure that r²SCAN relaxed in our DFT code, in a cell that a learned potential had quenched. A defect's structure is a minimum from a search about one site. It needn't be the lowest there, nor its charge the stable one. The cell has one defect for about 100 O, and a uniform background cancels any charge. Its O are matched to the perfect film's by the least movement, which also names any vacant site, and a distance from the defect is from the nearest of that site and its H. r²SCAN and LAK are meta-GGAs, and HSE06 is a screened hybrid. A quadrupole coupling, as NMR sees it, is C_Q = eQV_zz/h, where V_zz is the largest principal value in size of the electric field gradient at the nucleus, with the atoms at rest and no spin. η is that tensor's asymmetry, from 0 to 1, and near 1 the sign of C_Q means little. Q is 2.85783 for ²H, −25.58 for ¹⁷O, 772 for ¹¹⁵In, 107 for ⁷¹Ga and 122 for ⁶⁷Zn, in mb (Pyykkö, Mol. Phys. 116, 1328, 2018), the last good to 8%. The cores are frozen, so their polarisation is left out. The atoms described are any H, any hydroxyl's O, the nearest metal to any H on metal and, where electrons are trapped, the nearby metal or pair of metals whose spheres gain most s electrons in r²SCAN. Beside an H, those must also match the metals that hold the electrons in our DFT code. If that leaves no O or no metal, the most changed one is added, which is that within 4 Å whose 1s level the defect moves most, up or down. In, Ga and Zn count as bonded to O within 2.65, 2.35 and 2.5 Å, and to H within 2.45, 2.2 and 2.25, and H to O within 1.3. Against PySCF's r²SCAN with all electrons in 11 small molecules, the gradients at In, Ga and Zn were on average 10 to 12% too small with the usual potentials, and 2 to 4% with semicore ones, which free the next s and p shells. With either they were about 4% too small at O, and 3% too large at H. In four cells of amorphous InGaZnO₄, semicore potentials raised In's by 10%, Ga's by 9% and Zn's by 4%. No value here is corrected for that. In five defects' cells with the usual potentials, a cutoff of 600 eV or four k-points moved an element's in r²SCAN by under 1% on average. No larger cell was tried, and no second code has repeated a film. Against seven measured couplings of Zn, Ga and O in crystalline oxides and hydroxides, r²SCAN's median miss was 20%, which misses our bar of 15%, LAK's 20% and HSE06's 18%. r²SCAN's were 20 to 26% too small at three Ga, 43% at the one Zn, and up to 17% too large at three O. With semicore potentials, which we tried afterwards, its median miss was 18%. We found none at In or H, or in a film. Sites with no such form, which can be most of them, give no value. Two sites that lead to one form count once, and a quantity is over those that have it in all its methods. The methods share their atoms, so they can agree on a difference that is only the sample's scatter."], "members": [{"member": "cooled at 3 K/ps", "note": "Over 29 values, with a standard error of about 0.24. In 13, the form is shallow in r²SCAN, and may ionise in a larger cell. In 16, the form lies over another that a wider search found at its site. In 29, the form is of a sort that in HSE06 is almost never as stable as charge +1, except in Ga-rich films with no In. In 3, the form leaves a lasting rearrangement of the film.", "r²SCAN": 3.97, "LAK": 3.74, "HSE06": 4.14}, {"member": "cooled at 10 K/ps", "note": "Over 66 values, with a standard error of about 0.15. In 13, the form leaves a lasting rearrangement of the film. In 44, the form lies over another that a wider search found at its site. In 66, the form is of a sort that in HSE06 is almost never as stable as charge +1, except in Ga-rich films with no In. In 36, the form is shallow in r²SCAN, and may ionise in a larger cell. In 2, the form relaxes to another structure in HSE06.", "r²SCAN": 3.83, "LAK": 3.6, "HSE06": 4.0}, {"member": "cooled at 270 K/ps", "note": "Over 26 values, with a standard error of about 0.21. In 13, the form leaves a lasting rearrangement of the film. In 26, the form is of a sort that in HSE06 is almost never as stable as charge +1, except in Ga-rich films with no In. In 16, the form is shallow in r²SCAN, and may ionise in a larger cell. In 10, the form lies over another that a wider search found at its site. In 1, the form relaxes to another structure in HSE06.", "r²SCAN": 4.04, "LAK": 3.79, "HSE06": 4.2}], "agreement": {"margin": 0.34, "all methods": {"on_each_member's_sign": {"agree": 3, "disagree": 0}, "on_each_pair's_order": {"agree": 0, "disagree": 0, "too_close_to_tell": 3}}, "LAK against r²SCAN": {"on_each_member's_sign": {"agree": 3, "disagree": 0}, "on_each_pair's_order": {"agree": 0, "disagree": 0, "too_close_to_tell": 3}, "mean_difference": -0.237, "mean_absolute_difference_as_percent_of_the_mean_size": 6.0, "mean_absolute_difference_in_changes_between_members_as_percent_of_their_mean_size": null}, "HSE06 against r²SCAN": {"on_each_member's_sign": {"agree": 3, "disagree": 0}, "on_each_pair's_order": {"agree": 0, "disagree": 0, "too_close_to_tell": 3}, "mean_difference": 0.167, "mean_absolute_difference_as_percent_of_the_mean_size": 4.2, "mean_absolute_difference_in_changes_between_members_as_percent_of_their_mean_size": null}}}, {"quantity": "the mean over a film of the size of ⁶⁷Zn's C_Q at a metal with a share of the trapped electrons at charge −1 (with two electrons trapped on metals), in MHz", "methods_and_checks": ["Plane-wave PAW DFT in VASP 6.6.1, with the potentials In_d, Ga_d_GW, Zn, O and H, at 450 eV, in a periodic amorphous cell of about 72 metal atoms, made self-consistent at the one k-point (¼, ¼, ¼). Each run begins with a rough one in PBEsol, which in a charged cell gives a BRMIX warning, as it starts from neutral atoms. Every run is a single point at a structure that r²SCAN relaxed in our DFT code, in a cell that a learned potential had quenched. A defect's structure is a minimum from a search about one site. It needn't be the lowest there, nor its charge the stable one. The cell has one defect for about 100 O, and a uniform background cancels any charge. Its O are matched to the perfect film's by the least movement, which also names any vacant site, and a distance from the defect is from the nearest of that site and its H. r²SCAN and LAK are meta-GGAs, and HSE06 is a screened hybrid. A quadrupole coupling, as NMR sees it, is C_Q = eQV_zz/h, where V_zz is the largest principal value in size of the electric field gradient at the nucleus, with the atoms at rest and no spin. η is that tensor's asymmetry, from 0 to 1, and near 1 the sign of C_Q means little. Q is 2.85783 for ²H, −25.58 for ¹⁷O, 772 for ¹¹⁵In, 107 for ⁷¹Ga and 122 for ⁶⁷Zn, in mb (Pyykkö, Mol. Phys. 116, 1328, 2018), the last good to 8%. The cores are frozen, so their polarisation is left out. The atoms described are any H, any hydroxyl's O, the nearest metal to any H on metal and, where electrons are trapped, the nearby metal or pair of metals whose spheres gain most s electrons in r²SCAN. Beside an H, those must also match the metals that hold the electrons in our DFT code. If that leaves no O or no metal, the most changed one is added, which is that within 4 Å whose 1s level the defect moves most, up or down. In, Ga and Zn count as bonded to O within 2.65, 2.35 and 2.5 Å, and to H within 2.45, 2.2 and 2.25, and H to O within 1.3. Against PySCF's r²SCAN with all electrons in 11 small molecules, the gradients at In, Ga and Zn were on average 10 to 12% too small with the usual potentials, and 2 to 4% with semicore ones, which free the next s and p shells. With either they were about 4% too small at O, and 3% too large at H. In four cells of amorphous InGaZnO₄, semicore potentials raised In's by 10%, Ga's by 9% and Zn's by 4%. No value here is corrected for that. In five defects' cells with the usual potentials, a cutoff of 600 eV or four k-points moved an element's in r²SCAN by under 1% on average. No larger cell was tried, and no second code has repeated a film. Against seven measured couplings of Zn, Ga and O in crystalline oxides and hydroxides, r²SCAN's median miss was 20%, which misses our bar of 15%, LAK's 20% and HSE06's 18%. r²SCAN's were 20 to 26% too small at three Ga, 43% at the one Zn, and up to 17% too large at three O. With semicore potentials, which we tried afterwards, its median miss was 18%. We found none at In or H, or in a film. Sites with no such form, which can be most of them, give no value. Two sites that lead to one form count once, and a quantity is over those that have it in all its methods. The methods share their atoms, so they can agree on a difference that is only the sample's scatter."], "members": [{"member": "cooled at 3 K/ps", "note": "Over 9 values, with a standard error of about 1.7. In 7, the form lies over another that a wider search found at its site. In 9, the form is of a sort that in HSE06 is almost never as stable as charge +1, except in Ga-rich films with no In. In 7, the form is shallow in r²SCAN, and may ionise in a larger cell.", "r²SCAN": 21.0, "LAK": 22.0, "HSE06": 22.3}, {"member": "cooled at 10 K/ps", "note": "Over 27 values, with a standard error of about 1.9. In 7, the form leaves a lasting rearrangement of the film. In 17, the form lies over another that a wider search found at its site. In 27, the form is of a sort that in HSE06 is almost never as stable as charge +1, except in Ga-rich films with no In. In 13, the form is shallow in r²SCAN, and may ionise in a larger cell.", "r²SCAN": 21.5, "LAK": 22.1, "HSE06": 22.3}, {"member": "cooled at 270 K/ps", "note": "Over 11 values, with a standard error of about 2.8. In 9, the form is shallow in r²SCAN, and may ionise in a larger cell. In 5, the form lies over another that a wider search found at its site. In 11, the form is of a sort that in HSE06 is almost never as stable as charge +1, except in Ga-rich films with no In. In 6, the form leaves a lasting rearrangement of the film.", "r²SCAN": 22.7, "LAK": 23.4, "HSE06": 23.4}], "agreement": {"margin": 3.9, "all methods": {"on_each_member's_sign": {"agree": 3, "disagree": 0}, "on_each_pair's_order": {"agree": 0, "disagree": 0, "too_close_to_tell": 3}}, "LAK against r²SCAN": {"on_each_member's_sign": {"agree": 3, "disagree": 0}, "on_each_pair's_order": {"agree": 0, "disagree": 0, "too_close_to_tell": 3}, "mean_difference": 0.767, "mean_absolute_difference_as_percent_of_the_mean_size": 3.5, "mean_absolute_difference_in_changes_between_members_as_percent_of_their_mean_size": null}, "HSE06 against r²SCAN": {"on_each_member's_sign": {"agree": 3, "disagree": 0}, "on_each_pair's_order": {"agree": 0, "disagree": 0, "too_close_to_tell": 3}, "mean_difference": 0.933, "mean_absolute_difference_as_percent_of_the_mean_size": 4.3, "mean_absolute_difference_in_changes_between_members_as_percent_of_their_mean_size": null}}}, {"quantity": "the mean over a film of the size of ⁶⁷Zn's C_Q at the nearest metal to an H on metal at charge +1, in MHz", "methods_and_checks": ["Plane-wave PAW DFT in VASP 6.6.1, with the potentials In_d, Ga_d_GW, Zn, O and H, at 450 eV, in a periodic amorphous cell of about 72 metal atoms, made self-consistent at the one k-point (¼, ¼, ¼). Each run begins with a rough one in PBEsol, which in a charged cell gives a BRMIX warning, as it starts from neutral atoms. Every run is a single point at a structure that r²SCAN relaxed in our DFT code, in a cell that a learned potential had quenched. A defect's structure is a minimum from a search about one site. It needn't be the lowest there, nor its charge the stable one. The cell has one defect for about 100 O, and a uniform background cancels any charge. Its O are matched to the perfect film's by the least movement, which also names any vacant site, and a distance from the defect is from the nearest of that site and its H. r²SCAN and LAK are meta-GGAs, and HSE06 is a screened hybrid. A quadrupole coupling, as NMR sees it, is C_Q = eQV_zz/h, where V_zz is the largest principal value in size of the electric field gradient at the nucleus, with the atoms at rest and no spin. η is that tensor's asymmetry, from 0 to 1, and near 1 the sign of C_Q means little. Q is 2.85783 for ²H, −25.58 for ¹⁷O, 772 for ¹¹⁵In, 107 for ⁷¹Ga and 122 for ⁶⁷Zn, in mb (Pyykkö, Mol. Phys. 116, 1328, 2018), the last good to 8%. The cores are frozen, so their polarisation is left out. The atoms described are any H, any hydroxyl's O, the nearest metal to any H on metal and, where electrons are trapped, the nearby metal or pair of metals whose spheres gain most s electrons in r²SCAN. Beside an H, those must also match the metals that hold the electrons in our DFT code. If that leaves no O or no metal, the most changed one is added, which is that within 4 Å whose 1s level the defect moves most, up or down. In, Ga and Zn count as bonded to O within 2.65, 2.35 and 2.5 Å, and to H within 2.45, 2.2 and 2.25, and H to O within 1.3. Against PySCF's r²SCAN with all electrons in 11 small molecules, the gradients at In, Ga and Zn were on average 10 to 12% too small with the usual potentials, and 2 to 4% with semicore ones, which free the next s and p shells. With either they were about 4% too small at O, and 3% too large at H. In four cells of amorphous InGaZnO₄, semicore potentials raised In's by 10%, Ga's by 9% and Zn's by 4%. No value here is corrected for that. In five defects' cells with the usual potentials, a cutoff of 600 eV or four k-points moved an element's in r²SCAN by under 1% on average. No larger cell was tried, and no second code has repeated a film. Against seven measured couplings of Zn, Ga and O in crystalline oxides and hydroxides, r²SCAN's median miss was 20%, which misses our bar of 15%, LAK's 20% and HSE06's 18%. r²SCAN's were 20 to 26% too small at three Ga, 43% at the one Zn, and up to 17% too large at three O. With semicore potentials, which we tried afterwards, its median miss was 18%. We found none at In or H, or in a film. Sites with no such form, which can be most of them, give no value. Two sites that lead to one form count once, and a quantity is over those that have it in all its methods. The methods share their atoms, so they can agree on a difference that is only the sample's scatter."], "members": [{"member": "cooled at 3 K/ps", "note": "Over 9 values, with a standard error of about 2.1. In 1, the form leaves a lasting rearrangement of the film.", "r²SCAN": 22.4, "LAK": 22.7, "HSE06": 23.0}, {"member": "cooled at 10 K/ps", "note": "Over 17 values, with a standard error of about 2.4. In 4, the form leaves a lasting rearrangement of the film. In 1, the form lies over another that a wider search found at its site. In 1, the form relaxes to another structure in HSE06.", "r²SCAN": 21.5, "LAK": 21.8, "HSE06": 22.2}, {"member": "cooled at 270 K/ps", "note": "Over 8 values, with a standard error of about 1.8. In 3, the form leaves a lasting rearrangement of the film.", "r²SCAN": 15.7, "LAK": 15.9, "HSE06": 16.2}], "agreement": {"margin": 3.4, "all methods": {"on_each_member's_sign": {"agree": 3, "disagree": 0}, "on_each_pair's_order": {"agree": 2, "disagree": 0, "too_close_to_tell": 1}}, "LAK against r²SCAN": {"on_each_member's_sign": {"agree": 3, "disagree": 0}, "on_each_pair's_order": {"agree": 2, "disagree": 0, "too_close_to_tell": 1}, "mean_difference": 0.267, "mean_absolute_difference_as_percent_of_the_mean_size": 1.3, "mean_absolute_difference_in_changes_between_members_as_percent_of_their_mean_size": 1.5}, "HSE06 against r²SCAN": {"on_each_member's_sign": {"agree": 3, "disagree": 0}, "on_each_pair's_order": {"agree": 2, "disagree": 0, "too_close_to_tell": 1}, "mean_difference": 0.6, "mean_absolute_difference_as_percent_of_the_mean_size": 3.0, "mean_absolute_difference_in_changes_between_members_as_percent_of_their_mean_size": 3.0}}}, {"quantity": "the mean over a film of the size of ⁶⁷Zn's C_Q at the nearest metal to an H on metal at charge −1 (with two electrons trapped on metals), in MHz", "methods_and_checks": ["Plane-wave PAW DFT in VASP 6.6.1, with the potentials In_d, Ga_d_GW, Zn, O and H, at 450 eV, in a periodic amorphous cell of about 72 metal atoms, made self-consistent at the one k-point (¼, ¼, ¼). Each run begins with a rough one in PBEsol, which in a charged cell gives a BRMIX warning, as it starts from neutral atoms. Every run is a single point at a structure that r²SCAN relaxed in our DFT code, in a cell that a learned potential had quenched. A defect's structure is a minimum from a search about one site. It needn't be the lowest there, nor its charge the stable one. The cell has one defect for about 100 O, and a uniform background cancels any charge. Its O are matched to the perfect film's by the least movement, which also names any vacant site, and a distance from the defect is from the nearest of that site and its H. r²SCAN and LAK are meta-GGAs, and HSE06 is a screened hybrid. A quadrupole coupling, as NMR sees it, is C_Q = eQV_zz/h, where V_zz is the largest principal value in size of the electric field gradient at the nucleus, with the atoms at rest and no spin. η is that tensor's asymmetry, from 0 to 1, and near 1 the sign of C_Q means little. Q is 2.85783 for ²H, −25.58 for ¹⁷O, 772 for ¹¹⁵In, 107 for ⁷¹Ga and 122 for ⁶⁷Zn, in mb (Pyykkö, Mol. Phys. 116, 1328, 2018), the last good to 8%. The cores are frozen, so their polarisation is left out. The atoms described are any H, any hydroxyl's O, the nearest metal to any H on metal and, where electrons are trapped, the nearby metal or pair of metals whose spheres gain most s electrons in r²SCAN. Beside an H, those must also match the metals that hold the electrons in our DFT code. If that leaves no O or no metal, the most changed one is added, which is that within 4 Å whose 1s level the defect moves most, up or down. In, Ga and Zn count as bonded to O within 2.65, 2.35 and 2.5 Å, and to H within 2.45, 2.2 and 2.25, and H to O within 1.3. Against PySCF's r²SCAN with all electrons in 11 small molecules, the gradients at In, Ga and Zn were on average 10 to 12% too small with the usual potentials, and 2 to 4% with semicore ones, which free the next s and p shells. With either they were about 4% too small at O, and 3% too large at H. In four cells of amorphous InGaZnO₄, semicore potentials raised In's by 10%, Ga's by 9% and Zn's by 4%. No value here is corrected for that. In five defects' cells with the usual potentials, a cutoff of 600 eV or four k-points moved an element's in r²SCAN by under 1% on average. No larger cell was tried, and no second code has repeated a film. Against seven measured couplings of Zn, Ga and O in crystalline oxides and hydroxides, r²SCAN's median miss was 20%, which misses our bar of 15%, LAK's 20% and HSE06's 18%. r²SCAN's were 20 to 26% too small at three Ga, 43% at the one Zn, and up to 17% too large at three O. With semicore potentials, which we tried afterwards, its median miss was 18%. We found none at In or H, or in a film. Sites with no such form, which can be most of them, give no value. Two sites that lead to one form count once, and a quantity is over those that have it in all its methods. The methods share their atoms, so they can agree on a difference that is only the sample's scatter."], "members": [{"member": "cooled at 3 K/ps", "note": "Over 14 values, with a standard error of about 2.1. In 5, the form lies over another that a wider search found at its site. In 14, the form is of a sort that in HSE06 is almost never as stable as charge +1, except in Ga-rich films with no In. In 5, the form is shallow in r²SCAN, and may ionise in a larger cell. In 1, the form leaves a lasting rearrangement of the film.", "r²SCAN": 21.8, "LAK": 22.3, "HSE06": 22.6}, {"member": "cooled at 10 K/ps", "note": "Over 24 values, with a standard error of about 1.3. In 10, the form is shallow in r²SCAN, and may ionise in a larger cell. In 24, the form is of a sort that in HSE06 is almost never as stable as charge +1, except in Ga-rich films with no In. In 14, the form lies over another that a wider search found at its site. In 4, the form leaves a lasting rearrangement of the film.", "r²SCAN": 19.4, "LAK": 19.7, "HSE06": 20.0}, {"member": "cooled at 270 K/ps", "note": "Over 9 values, with a standard error of about 4.4. In 9, the form is of a sort that in HSE06 is almost never as stable as charge +1, except in Ga-rich films with no In. In 6, the form leaves a lasting rearrangement of the film. In 5, the form is shallow in r²SCAN, and may ionise in a larger cell. In 3, the form lies over another that a wider search found at its site."}]}, {"quantity": "the mean over a film of the size of ⁷¹Ga's C_Q at a metal with a share of the trapped electrons at charge −1 (with two electrons trapped on metals), in MHz", "methods_and_checks": ["Plane-wave PAW DFT in VASP 6.6.1, with the potentials In_d, Ga_d_GW, Zn, O and H, at 450 eV, in a periodic amorphous cell of about 72 metal atoms, made self-consistent at the one k-point (¼, ¼, ¼). Each run begins with a rough one in PBEsol, which in a charged cell gives a BRMIX warning, as it starts from neutral atoms. Every run is a single point at a structure that r²SCAN relaxed in our DFT code, in a cell that a learned potential had quenched. A defect's structure is a minimum from a search about one site. It needn't be the lowest there, nor its charge the stable one. The cell has one defect for about 100 O, and a uniform background cancels any charge. Its O are matched to the perfect film's by the least movement, which also names any vacant site, and a distance from the defect is from the nearest of that site and its H. r²SCAN and LAK are meta-GGAs, and HSE06 is a screened hybrid. A quadrupole coupling, as NMR sees it, is C_Q = eQV_zz/h, where V_zz is the largest principal value in size of the electric field gradient at the nucleus, with the atoms at rest and no spin. η is that tensor's asymmetry, from 0 to 1, and near 1 the sign of C_Q means little. Q is 2.85783 for ²H, −25.58 for ¹⁷O, 772 for ¹¹⁵In, 107 for ⁷¹Ga and 122 for ⁶⁷Zn, in mb (Pyykkö, Mol. Phys. 116, 1328, 2018), the last good to 8%. The cores are frozen, so their polarisation is left out. The atoms described are any H, any hydroxyl's O, the nearest metal to any H on metal and, where electrons are trapped, the nearby metal or pair of metals whose spheres gain most s electrons in r²SCAN. Beside an H, those must also match the metals that hold the electrons in our DFT code. If that leaves no O or no metal, the most changed one is added, which is that within 4 Å whose 1s level the defect moves most, up or down. In, Ga and Zn count as bonded to O within 2.65, 2.35 and 2.5 Å, and to H within 2.45, 2.2 and 2.25, and H to O within 1.3. Against PySCF's r²SCAN with all electrons in 11 small molecules, the gradients at In, Ga and Zn were on average 10 to 12% too small with the usual potentials, and 2 to 4% with semicore ones, which free the next s and p shells. With either they were about 4% too small at O, and 3% too large at H. In four cells of amorphous InGaZnO₄, semicore potentials raised In's by 10%, Ga's by 9% and Zn's by 4%. No value here is corrected for that. In five defects' cells with the usual potentials, a cutoff of 600 eV or four k-points moved an element's in r²SCAN by under 1% on average. No larger cell was tried, and no second code has repeated a film. Against seven measured couplings of Zn, Ga and O in crystalline oxides and hydroxides, r²SCAN's median miss was 20%, which misses our bar of 15%, LAK's 20% and HSE06's 18%. r²SCAN's were 20 to 26% too small at three Ga, 43% at the one Zn, and up to 17% too large at three O. With semicore potentials, which we tried afterwards, its median miss was 18%. We found none at In or H, or in a film. Sites with no such form, which can be most of them, give no value. Two sites that lead to one form count once, and a quantity is over those that have it in all its methods. The methods share their atoms, so they can agree on a difference that is only the sample's scatter."], "members": [{"member": "cooled at 3 K/ps", "note": "Over 24 values, with a standard error of about 2.0. In 11, the form is shallow in r²SCAN, and may ionise in a larger cell. In 13, the form lies over another that a wider search found at its site. In 24, the form is of a sort that in HSE06 is almost never as stable as charge +1, except in Ga-rich films with no In. In 2, the form leaves a lasting rearrangement of the film.", "r²SCAN": 23.2, "LAK": 24.5, "HSE06": 24.2}, {"member": "cooled at 10 K/ps", "note": "Over 36 values, with a standard error of about 1.2. In 6, the form leaves a lasting rearrangement of the film. In 28, the form lies over another that a wider search found at its site. In 36, the form is of a sort that in HSE06 is almost never as stable as charge +1, except in Ga-rich films with no In. In 15, the form is shallow in r²SCAN, and may ionise in a larger cell. In 1, the form relaxes to another structure in HSE06.", "r²SCAN": 21.0, "LAK": 22.0, "HSE06": 22.0}, {"member": "cooled at 270 K/ps", "note": "Over 7 values, with a standard error of about 2.2. In 4, the form is shallow in r²SCAN, and may ionise in a larger cell. In 4, the form lies over another that a wider search found at its site. In 7, the form is of a sort that in HSE06 is almost never as stable as charge +1, except in Ga-rich films with no In. In 2, the form leaves a lasting rearrangement of the film."}]}, {"quantity": "the mean over a film of the size of ⁷¹Ga's C_Q at the nearest metal to an H on metal at charge +1, in MHz", "methods_and_checks": ["Plane-wave PAW DFT in VASP 6.6.1, with the potentials In_d, Ga_d_GW, Zn, O and H, at 450 eV, in a periodic amorphous cell of about 72 metal atoms, made self-consistent at the one k-point (¼, ¼, ¼). Each run begins with a rough one in PBEsol, which in a charged cell gives a BRMIX warning, as it starts from neutral atoms. Every run is a single point at a structure that r²SCAN relaxed in our DFT code, in a cell that a learned potential had quenched. A defect's structure is a minimum from a search about one site. It needn't be the lowest there, nor its charge the stable one. The cell has one defect for about 100 O, and a uniform background cancels any charge. Its O are matched to the perfect film's by the least movement, which also names any vacant site, and a distance from the defect is from the nearest of that site and its H. r²SCAN and LAK are meta-GGAs, and HSE06 is a screened hybrid. A quadrupole coupling, as NMR sees it, is C_Q = eQV_zz/h, where V_zz is the largest principal value in size of the electric field gradient at the nucleus, with the atoms at rest and no spin. η is that tensor's asymmetry, from 0 to 1, and near 1 the sign of C_Q means little. Q is 2.85783 for ²H, −25.58 for ¹⁷O, 772 for ¹¹⁵In, 107 for ⁷¹Ga and 122 for ⁶⁷Zn, in mb (Pyykkö, Mol. Phys. 116, 1328, 2018), the last good to 8%. The cores are frozen, so their polarisation is left out. The atoms described are any H, any hydroxyl's O, the nearest metal to any H on metal and, where electrons are trapped, the nearby metal or pair of metals whose spheres gain most s electrons in r²SCAN. Beside an H, those must also match the metals that hold the electrons in our DFT code. If that leaves no O or no metal, the most changed one is added, which is that within 4 Å whose 1s level the defect moves most, up or down. In, Ga and Zn count as bonded to O within 2.65, 2.35 and 2.5 Å, and to H within 2.45, 2.2 and 2.25, and H to O within 1.3. Against PySCF's r²SCAN with all electrons in 11 small molecules, the gradients at In, Ga and Zn were on average 10 to 12% too small with the usual potentials, and 2 to 4% with semicore ones, which free the next s and p shells. With either they were about 4% too small at O, and 3% too large at H. In four cells of amorphous InGaZnO₄, semicore potentials raised In's by 10%, Ga's by 9% and Zn's by 4%. No value here is corrected for that. In five defects' cells with the usual potentials, a cutoff of 600 eV or four k-points moved an element's in r²SCAN by under 1% on average. No larger cell was tried, and no second code has repeated a film. Against seven measured couplings of Zn, Ga and O in crystalline oxides and hydroxides, r²SCAN's median miss was 20%, which misses our bar of 15%, LAK's 20% and HSE06's 18%. r²SCAN's were 20 to 26% too small at three Ga, 43% at the one Zn, and up to 17% too large at three O. With semicore potentials, which we tried afterwards, its median miss was 18%. We found none at In or H, or in a film. Sites with no such form, which can be most of them, give no value. Two sites that lead to one form count once, and a quantity is over those that have it in all its methods. The methods share their atoms, so they can agree on a difference that is only the sample's scatter."], "members": [{"member": "cooled at 3 K/ps", "note": "Over 10 values, with a standard error of about 1.2. In 5, the form leaves a lasting rearrangement of the film.", "r²SCAN": 16.1, "LAK": 16.2, "HSE06": 16.9}, {"member": "cooled at 10 K/ps", "note": "Over 22 values, with a standard error of about 1.0. In 4, the form leaves a lasting rearrangement of the film. In 3, the form lies over another that a wider search found at its site.", "r²SCAN": 14.4, "LAK": 14.4, "HSE06": 14.9}, {"member": "cooled at 270 K/ps", "note": "Over 14 values, with a standard error of about 2.1. In 3, the form leaves a lasting rearrangement of the film.", "r²SCAN": 16.7, "LAK": 16.7}]}, {"quantity": "the mean over a film of the size of ⁷¹Ga's C_Q at the nearest metal to an H on metal at charge −1 (with two electrons trapped on metals), in MHz", "methods_and_checks": ["Plane-wave PAW DFT in VASP 6.6.1, with the potentials In_d, Ga_d_GW, Zn, O and H, at 450 eV, in a periodic amorphous cell of about 72 metal atoms, made self-consistent at the one k-point (¼, ¼, ¼). Each run begins with a rough one in PBEsol, which in a charged cell gives a BRMIX warning, as it starts from neutral atoms. Every run is a single point at a structure that r²SCAN relaxed in our DFT code, in a cell that a learned potential had quenched. A defect's structure is a minimum from a search about one site. It needn't be the lowest there, nor its charge the stable one. The cell has one defect for about 100 O, and a uniform background cancels any charge. Its O are matched to the perfect film's by the least movement, which also names any vacant site, and a distance from the defect is from the nearest of that site and its H. r²SCAN and LAK are meta-GGAs, and HSE06 is a screened hybrid. A quadrupole coupling, as NMR sees it, is C_Q = eQV_zz/h, where V_zz is the largest principal value in size of the electric field gradient at the nucleus, with the atoms at rest and no spin. η is that tensor's asymmetry, from 0 to 1, and near 1 the sign of C_Q means little. Q is 2.85783 for ²H, −25.58 for ¹⁷O, 772 for ¹¹⁵In, 107 for ⁷¹Ga and 122 for ⁶⁷Zn, in mb (Pyykkö, Mol. Phys. 116, 1328, 2018), the last good to 8%. The cores are frozen, so their polarisation is left out. The atoms described are any H, any hydroxyl's O, the nearest metal to any H on metal and, where electrons are trapped, the nearby metal or pair of metals whose spheres gain most s electrons in r²SCAN. Beside an H, those must also match the metals that hold the electrons in our DFT code. If that leaves no O or no metal, the most changed one is added, which is that within 4 Å whose 1s level the defect moves most, up or down. In, Ga and Zn count as bonded to O within 2.65, 2.35 and 2.5 Å, and to H within 2.45, 2.2 and 2.25, and H to O within 1.3. Against PySCF's r²SCAN with all electrons in 11 small molecules, the gradients at In, Ga and Zn were on average 10 to 12% too small with the usual potentials, and 2 to 4% with semicore ones, which free the next s and p shells. With either they were about 4% too small at O, and 3% too large at H. In four cells of amorphous InGaZnO₄, semicore potentials raised In's by 10%, Ga's by 9% and Zn's by 4%. No value here is corrected for that. In five defects' cells with the usual potentials, a cutoff of 600 eV or four k-points moved an element's in r²SCAN by under 1% on average. No larger cell was tried, and no second code has repeated a film. Against seven measured couplings of Zn, Ga and O in crystalline oxides and hydroxides, r²SCAN's median miss was 20%, which misses our bar of 15%, LAK's 20% and HSE06's 18%. r²SCAN's were 20 to 26% too small at three Ga, 43% at the one Zn, and up to 17% too large at three O. With semicore potentials, which we tried afterwards, its median miss was 18%. We found none at In or H, or in a film. Sites with no such form, which can be most of them, give no value. Two sites that lead to one form count once, and a quantity is over those that have it in all its methods. The methods share their atoms, so they can agree on a difference that is only the sample's scatter."], "members": [{"member": "cooled at 3 K/ps", "note": "Over 7 values, with a standard error of about 2.5. In 4, the form is shallow in r²SCAN, and may ionise in a larger cell. In 6, the form lies over another that a wider search found at its site. In 7, the form is of a sort that in HSE06 is almost never as stable as charge +1, except in Ga-rich films with no In. In 1, the form leaves a lasting rearrangement of the film.", "r²SCAN": 22.8, "LAK": 22.9, "HSE06": 23.4}, {"member": "cooled at 10 K/ps", "note": "Over 24 values, with a standard error of about 1.6. In 7, the form leaves a lasting rearrangement of the film. In 16, the form lies over another that a wider search found at its site. In 24, the form is of a sort that in HSE06 is almost never as stable as charge +1, except in Ga-rich films with no In. In 16, the form is shallow in r²SCAN, and may ionise in a larger cell. In 1, the form relaxes to another structure in HSE06.", "r²SCAN": 20.4, "LAK": 20.5, "HSE06": 20.9}, {"member": "cooled at 270 K/ps", "note": "Over 14 values, with a standard error of about 2.0. In 6, the form leaves a lasting rearrangement of the film. In 14, the form is of a sort that in HSE06 is almost never as stable as charge +1, except in Ga-rich films with no In. In 10, the form is shallow in r²SCAN, and may ionise in a larger cell. In 6, the form lies over another that a wider search found at its site. In 1, the form relaxes to another structure in HSE06.", "r²SCAN": 21.7, "LAK": 21.7, "HSE06": 22.3}], "agreement": {"margin": 3.5, "all methods": {"on_each_member's_sign": {"agree": 3, "disagree": 0}, "on_each_pair's_order": {"agree": 0, "disagree": 0, "too_close_to_tell": 3}}, "LAK against r²SCAN": {"on_each_member's_sign": {"agree": 3, "disagree": 0}, "on_each_pair's_order": {"agree": 0, "disagree": 0, "too_close_to_tell": 3}, "mean_difference": 0.0667, "mean_absolute_difference_as_percent_of_the_mean_size": 0.3, "mean_absolute_difference_in_changes_between_members_as_percent_of_their_mean_size": null}, "HSE06 against r²SCAN": {"on_each_member's_sign": {"agree": 3, "disagree": 0}, "on_each_pair's_order": {"agree": 0, "disagree": 0, "too_close_to_tell": 3}, "mean_difference": 0.567, "mean_absolute_difference_as_percent_of_the_mean_size": 2.6, "mean_absolute_difference_in_changes_between_members_as_percent_of_their_mean_size": null}}}]}